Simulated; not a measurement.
{"material": "amorphous Ge₅₃Zr₂₆Ti₁₆Pb₅ oxide", "family": "optical oxide films and glasses", "design": {"base": "Ge", "second": "Zr", "second_percent": 26, "third": "Ti", "third_percent": 16, "fourth": "Pb", "fourth_percent": 5}, "nominal_atomic_percent": {"Ge": 17.97, "O": 66.1, "Pb": 1.69, "Ti": 5.42, "Zr": 8.81}, "method": "One cell of this glass, which learned potentials quenched from the melt and DFT then relaxed. One cell's values scatter about the glass's. Springs kept the hot anions from pairing. So fast a quench leaves more disorder than a real glass has, and the composition may really crystallise or unmix. VASP then calculated the cells in r²SCAN+rVV10 at one k-point, without spin. A cell counts as relaxed if no force is over 0.15 eV/Å. A learned potential proposes how the ions follow a strain or a field, and directions in which it slides are pinned. That can leave one cell's modulus a fifth too high. The moduli are Voigt's averages, an upper bound. Neighbours are counted within 1.32 times the cation's usual distance to its three nearest anions, and their means are over the cations. The mean bond length averages each kind of bond's median. The formation energy is from the elements' crystals and molecules, whose runs had their own cutoff and k-meshes, with no correction. The electrons' responses are plain r²SCAN's. The spectrum is of independent electrons on a finer mesh, with the empty bands raised by HSE06's shift. Tauc's line is fitted where α is 30,000 to 200,000 per cm, and no gap is given where it ends well below the cells' lowest transitions. The index is at 633 nm, from ε∞ in a finite field, with that spectrum's dispersion.", "check_against_measurements": {"summary": "Against measurements on dense films and bulk glasses of oxides and oxynitrides, this method's mean error, and its root-mean-square error in a change, were: density 1% low and 5% (45 cases); Young's modulus 18% low and 21% (29 cases); index 1% high and 3% (34 cases); dielectric constant κ 3% low and 37% (76 cases); Tauc gap 13% low and 23% (31 cases, and 1 with no value). Over amorphous materials of all sorts, they were 1% high and 2% for 50 bond lengths, and 1% high and 13% for 53 coordination numbers. No formation energy or thermal conductivity was compared.", "properties": {"density": {"bar": "met", "least_change_taken_as_resolved": "12%"}, "Young's modulus": {"bar": "missed, with an error in a change of 21% (23% among films), against a bar of 11% and 64% for predicting no change", "least_change_taken_as_resolved": "26%"}, "refractive index": {"bar": "missed, with an error in a change of 4.1% among films, against a bar of 3.5% and 19% for predicting no change", "least_change_taken_as_resolved": "7%"}, "dielectric constant κ": {"bar": "missed, with an error in a change of 37% (45% among films), against a bar of 15% and 90% for predicting no change", "least_change_taken_as_resolved": "57%"}, "Tauc gap": {"bar": "missed, with an error in a change of 23%, against a bar of 9% and 39% for predicting no change", "least_change_taken_as_resolved": "26%"}, "mean bond length": {"bar": "missed, with an error in a change of 2.7% among films, against a bar of 2% and 22% for predicting no change", "least_change_taken_as_resolved": "4%"}, "mean coordination number": {"bar": "missed, with an error in a change of 13% (15% among films), against a bar of 10% and 69% for predicting no change", "least_change_taken_as_resolved": "17%"}}}, "atoms_in_the_cell": {"Ge": 18, "O": 66, "Pb": 2, "Ti": 5, "Zr": 9}, "density_g_per_cm3": 4.488, "youngs_modulus_gpa": 64.035, "mean_coordination": 4.912, "mean_bond_length_angstrom": 1.954, "formation_energy_ev_per_atom": -2.45, "bulk_modulus_gpa": 47.973, "shear_modulus_gpa": 25.062, "failures": [], "structure_from_the_learned_potential": {"cubic_cell_side_angstrom": 11.3, "positions_angstrom": {"Ge": [[6.705, 6.793, 3.942], [7.692, 4.003, 4.329], [0.854, 8.783, 7.918], [10.143, 0.316, 2.757], [9.545, 7.633, 7.069], [10.785, 4.46, 9.599], [0.241, 7.724, 4.364], [7.711, 10.007, 7.016], [2.83, 3.152, 6.772], [7.779, 0.697, 9.344], [2.242, 5.234, 4.947], [5.442, 6.626, 9.973], [0.477, 4.459, 1.326], [2.127, 9.22, 2.277], [8.592, 7.105, 9.924], [4.095, 0.203, 3.672], [1.525, 1.858, 2.685], [8.255, 1.512, 0.905]], "O": [[3.279, 4.698, 3.629], [5.276, 1.261, 4.771], [9.419, 7.772, 0.038], [8.873, 0.787, 10.7], [10.429, 5.441, 1.725], [10.634, 8.146, 8.455], [7.359, 0.266, 1.746], [6.066, 4.734, 10.029], [5.548, 10.36, 3.553], [7.27, 2.866, 0.465], [2.91, 1.802, 3.818], [5.176, 6.903, 3.075], [4.822, 1.35, 2.292], [5.019, 4.173, 1.912], [2.115, 1.679, 1.035], [9.222, 5.45, 9.622], [0.701, 3.385, 2.706], [3.746, 10.576, 10.761], [6.015, 9.869, 7.599], [0.5, 0.594, 3.296], [2.104, 7.708, 7.455], [5.172, 1.51, 7.504], [4.59, 2.233, 10.467], [2.124, 1.612, 7.091], [4.815, 6.136, 0.247], [9.7, 1.806, 1.843], [11.266, 3.719, 11.098], [8.157, 5.624, 3.75], [6.328, 6.972, 5.638], [3.543, 10.912, 5.368], [1.984, 5.297, 1.141], [3.258, 8.032, 1.58], [3.742, 10.696, 7.935], [3.089, 10.704, 2.393], [6.024, 4.593, 4.624], [9.254, 5.91, 6.815], [1.306, 9.327, 0.727], [9.028, 0.237, 4.087], [6.95, 7.315, 10.506], [3.275, 5.984, 6.169], [1.145, 6.232, 4.08], [11.107, 7.86, 6.039], [10.246, 7.756, 3.269], [7.066, 11.212, 5.858], [10.067, 10.235, 1.75], [1.499, 4.009, 5.966], [8.601, 10.92, 8.234], [1.432, 8.949, 3.842], [1.567, 9.431, 9.458], [7.547, 7.991, 2.949], [6.336, 11.143, 9.958], [0.811, 5.28, 8.846], [7.41, 2.301, 8.772], [10.13, 3.32, 8.465], [6.534, 4.378, 7.48], [8.594, 3.394, 5.656], [4.739, 6.366, 8.371], [4.675, 8.44, 9.967], [3.518, 3.961, 8.206], [2.532, 7.04, 10.167], [4.22, 3.491, 5.763], [8.226, 7.818, 8.371], [7.08, 2.649, 3.389], [7.566, 5.577, 1.185], [8.677, 8.898, 6.121], [0.869, 10.263, 6.971]], "Pb": [[10.551, 9.958, 10.972], [5.83, 8.924, 1.753]], "Ti": [[5.24, 0.13, 6.464], [6.38, 4.469, 0.605], [2.396, 11.165, 6.821], [2.659, 8.728, 10.714], [4.967, 10.117, 9.309]], "Zr": [[3.701, 5.928, 1.883], [2.559, 6.063, 8.403], [4.747, 3.121, 3.698], [7.096, 0.53, 3.743], [5.252, 5.483, 6.422], [9.114, 6.839, 1.935], [8.614, 4.184, 7.493], [5.472, 3.08, 8.9], [3.878, 1.016, 0.516]]}}, "structure_relaxed_by_dft": {"cubic_cell_side_angstrom": 11.24, "positions_angstrom": {"Ge": [[6.69, 6.778, 3.903], [7.703, 3.999, 4.275], [0.824, 8.707, 7.913], [10.105, 0.3, 2.764], [9.486, 7.529, 6.975], [10.704, 4.418, 9.568], [0.266, 7.702, 4.324], [7.651, 9.833, 7.015], [2.823, 3.115, 6.718], [7.725, 0.675, 9.293], [2.223, 5.203, 4.895], [5.425, 6.613, 9.916], [0.473, 4.419, 1.333], [2.107, 9.202, 2.274], [8.549, 7.101, 9.825], [4.091, 0.206, 3.661], [1.526, 1.879, 2.726], [8.217, 1.511, 0.925]], "O": [[3.288, 4.659, 3.604], [5.269, 1.245, 4.779], [9.384, 7.783, 11.232], [8.822, 0.787, 10.65], [10.389, 5.455, 1.679], [10.536, 8.037, 8.408], [7.321, 0.258, 1.767], [6.091, 4.743, 9.951], [5.528, 10.293, 3.536], [7.242, 2.863, 0.459], [2.909, 1.807, 3.855], [5.15, 6.889, 3.05], [4.803, 1.365, 2.29], [5.008, 4.159, 1.899], [2.113, 1.749, 1.066], [9.154, 5.426, 9.564], [0.676, 3.4, 2.768], [3.684, 10.545, 10.707], [5.94, 9.757, 7.591], [0.531, 0.568, 3.297], [2.109, 7.676, 7.432], [5.115, 1.466, 7.5], [4.592, 2.307, 10.459], [2.112, 1.572, 7.039], [4.811, 6.094, 0.247], [9.674, 1.808, 1.855], [11.2, 3.652, 11.055], [8.17, 5.628, 3.724], [6.322, 7.005, 5.601], [3.527, 10.823, 5.336], [1.989, 5.229, 1.11], [3.228, 8.001, 1.554], [3.667, 10.596, 7.886], [3.086, 10.675, 2.363], [6.034, 4.62, 4.578], [9.18, 5.814, 6.746], [1.266, 9.293, 0.738], [9.013, 0.234, 4.117], [6.916, 7.36, 10.436], [3.253, 5.953, 6.122], [1.199, 6.237, 3.97], [11.067, 7.722, 5.998], [10.227, 7.782, 3.212], [7.012, 11.082, 5.868], [10.004, 10.177, 1.733], [1.486, 3.962, 5.9], [8.534, 10.78, 8.226], [1.461, 8.948, 3.869], [1.52, 9.375, 9.438], [7.524, 7.991, 2.906], [6.255, 11.116, 9.928], [0.773, 5.247, 8.79], [7.372, 2.279, 8.689], [10.061, 3.245, 8.458], [6.486, 4.362, 7.424], [8.559, 3.326, 5.607], [4.709, 6.332, 8.319], [4.598, 8.389, 9.934], [3.466, 3.916, 8.181], [2.493, 6.978, 10.136], [4.241, 3.478, 5.749], [8.125, 7.77, 8.247], [7.054, 2.627, 3.373], [7.527, 5.595, 1.18], [8.653, 8.821, 6.029], [0.798, 10.173, 6.929]], "Pb": [[10.485, 9.963, 10.875], [5.808, 8.919, 1.691]], "Ti": [[5.192, 0.088, 6.452], [6.351, 4.467, 0.591], [2.332, 11.062, 6.755], [2.627, 8.66, 10.689], [4.891, 10.071, 9.273]], "Zr": [[3.683, 5.901, 1.875], [2.534, 6.011, 8.367], [4.761, 3.107, 3.689], [7.086, 0.51, 3.772], [5.241, 5.515, 6.371], [9.082, 6.868, 1.885], [8.556, 4.082, 7.454], [5.437, 3.086, 8.836], [3.857, 1.051, 0.519]]}}, "run_times": ["melt and quench on the learned potential PET-MAD-S 1.6 (with VASP's single points, to correct its pressure), 6 runs (100 to 101 atoms): 8,099 to 10,100 s each on 4 vCPUs (AMD EPYC).", "r²SCAN+rVV10 relaxation in VASP, 6 runs (100 to 101 atoms): 725 to 3,353 s each on 16 vCPUs (AMD EPYC, Intel Xeon).", "r²SCAN response to a field in VASP, 4 runs (100 to 101 atoms): 1,702 to 4,806 s each on 16 vCPUs (AMD EPYC, Intel Xeon).", "r²SCAN+rVV10 force constants in VASP, 4 runs (100 to 101 atoms): 1,201 to 2,328 s each on 16 vCPUs (AMD EPYC, Intel Xeon).", "r²SCAN+rVV10 elastic constants in VASP, 6 runs (100 to 101 atoms): 1,794 to 3,879 s each on 16 vCPUs (AMD EPYC).", "HSE06 levels in VASP, 4 runs (100 to 101 atoms): 204 to 621 s each on 16 vCPUs (AMD EPYC).", "r²SCAN optical spectrum in VASP, 4 runs (100 to 101 atoms): 1,023 to 1,403 s each on 16 vCPUs (AMD EPYC, Intel Xeon)."]}